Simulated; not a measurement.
{"formula": "Rb2SnBr6", "space_group": "Fm-3m", "property": "the band gap in the modified Becke–Johnson potential, a semilocal stand-in for a hybrid", "method": {"name": "the mBJ potential, starting from the crystal as relaxed in r²SCAN+rVV10", "program": "VASP 6.6.1", "run_in": "mBJ", "in_general": "Tran and Blaha's potential (2009) is made for gaps. It is self-consistent on the ground state's structure and magnetic order, without spin–orbit coupling. In our tests against measured gaps, it erred by 0.2 eV without bias for 29 common s–p semiconductors, where r²SCAN was 0.55 too low. mBJ averaged 0.7 too low for wide-gap insulators, 0.4 for empty d shells and 1.3 for copper(I). Open d shells can be far off. VASP gives the potential and its levels, and our own scripts find the band edges.", "caveats": ["The authors of mBJ fitted its two parameters to the measured band gaps of 23 solids, and this crystal may have been among them."]}, "structure": {"cell": {"a": 10.588}, "sites": [["Rb", "8c", 0.25, 0.25, 0.25], ["Sn", "4a", 0, 0, 0], ["Br", "24e", 0.2468, 0, 0]], "relaxed_in": "r²SCAN+rVV10", "starting_structure": "a calculated one from the Materials Project"}, "values": {"band_gap_in_mBJ_in_eV": 2.31, "excess_of_the_least_direct_gap_over_the_band_gap_in_mBJ_in_eV": 0}, "notes_on_the_results": {"notes": ["Band gap in mBJ, by VASP, on the structure that r²SCAN+rVV10 gave: 2.31 eV, direct, at Γ.", "The potential's strength c, which follows from the cell's mean of |∇ρ|/ρ, is 1.33. Becke and Johnson's own potential has c = 1.", "Band gap in r²SCAN+rVV10 itself, by our DFT code in the ground state: 1.55 eV, direct, at Γ."]}, "run_times": {"this_calculation": ["VASP, mBJ ground state and band-edge search (9 atoms, 3×3×3 k-mesh): 5.3 min on 16 vCPUs (AMD EPYC)."]}}